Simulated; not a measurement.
{"formula": "BaSi6", "space_group": "Cmcm", "property": "electric field gradients and quadrupole couplings", "method": {"name": "r²SCAN", "program": "dft", "known_error": "In our tests on 74 crystals, 83 quadrupole couplings of various elements lay typically 10% from the measured ones, and within 25% four times in five, though small ones can be far off."}, "notes": ["The gradients are for atoms at rest. Vzz is the tensor's principal value of largest size. A coupling is the size of eQVzz/h, for the isotope's tabulated quadrupole moment Q (Stone, IAEA, INDC(NDS)-0833, 2021). A site's number counts its element's sites in the structure's order.", "The remaining notes are on the crystal's structure and ground state.", "The measured crystal that matches it was made under high pressure, and may be only metastable at normal pressure."], "caution": "Some of these results are doubtful; see the notes after them.", "values": {"sites": {"Ba": {"Vzz_1e21_V_per_m2": 3.72, "asymmetry": 0.97, "Vzz_axis": "along a", "isotope": "137Ba", "quadrupole_coupling_size_MHz": 21.2, "highest_NQR_line_MHz": 12.1}, "Si1": {"Vzz_1e21_V_per_m2": -1.52, "asymmetry": 0.75}, "Si2": {"Vzz_1e21_V_per_m2": 1.2, "asymmetry": 0.87}, "Si3": {"Vzz_1e21_V_per_m2": -1.61, "asymmetry": 0.87}}}, "structure": {"cell": {"a": 4.448, "b": 10.472, "c": 12.054}, "sites": [["Ba", "4c", 0, 0.2214, 0.25], ["Si", "8f", 0, 0.0615, 0.6482], ["Si", "8f", 0, 0.2538, 0.538], ["Si", "8f", 0, 0.4771, 0.5971]], "relaxed_in": "r²SCAN", "starting_structure": "a measured one from the Crystallography Open Database"}, "ground_state": {"method": "r²SCAN", "program": "dft", "energy_above_hull_meV_per_atom": 104, "magnetic_order": "none"}, "notes_on_the_results": {"notes": ["At Si1, Si2 and Si3, a coarser mesh of k-points may change the gradient by up to a quarter, or by 0.04 × 10²¹ V/m² where it is small.", "Where the asymmetry is near 1, Vzz's sign and axis say little."]}, "run_times": {"this_property": ["r²SCAN single point with electric field gradients, 2 runs (14 atoms): 6 s (300 k-points) and 9 s (648 k-points) on 16 vCPUs (AMD EPYC)."]}}